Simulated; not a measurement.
{"property": "core-level binding energies and their shifts (XPS)", "surface": "bare Rh(111)", "species": "What this step leaves on the surface.", "step": "Dissociative adsorption, on bare Rh(111): HfCl₄ dissociates at its bond to Cl", "equation": "HfCl₄ → HfCl₃* + Cl*", "notation": "A star marks what is bound to the surface.", "molecules": ["HfCl₄, hafnium tetrachloride"], "structure_from": "r²SCAN+rVV10 in our DFT code relaxed it, after a search with a learned potential. In that functional the step's energy is -2.62 eV, where a negative one is downhill. That doesn't show that the step occurs, and the product may have lower forms.", "series": ["Core levels after a step on several surfaces: HfCl₄ dissociates at its bond to Cl, changing the surface", "Core levels after a step on bare Rh(111): MCl₄ dissociates at its bond to Cl, changing the central atom M", "Core levels after a step on bare Rh(111): HfL₄ dissociates at its bond to L, changing the ligand L"], "slab": "The slab was cut from the bulk crystal, with 4 atomic layers. The lowest 2 are held at the bulk's places. Here its cell has 64 Rh, Hf and 4 Cl in all, on 0.99 nm², which makes 1.01 of the added species per nm².", "definition": "A binding energy is the energy that takes one electron out of that atom's core shell, with the other electrons relaxed and the nuclei held, as in the main line of an X-ray photoelectron spectrum (XPS). It counts from the Fermi level. For a shift from a gas, the clean face's work function is added. A shift is this line less the other, so that a positive one is a higher binding energy. Its initial-state part is the change in the depth of the shell's Kohn–Sham level without a hole, and its final-state part is the rest, which is negative where the hole is better screened. Satellites, multiplets and vibrations are left out.", "method": "Plane-wave PAW DFT in VASP 6.6.1, in r²SCAN, RPBE and PBEsol, all on that one structure, with a cutoff of 450 eV, real-space projectors, Gaussian smearing of 0.15 eV, a Γ-centred 3×3 mesh, and the Coulomb kernel cut off across the vacuum. The PAW files are Rh, Hf_sv_GW and Cl_GW. Each energy is the difference of two self-consistent total energies, with and without the hole (ΔSCF). The hole is spherical and has no spin, and the rest of the core is frozen. The runs have no spin. The electron goes to the Fermi level. Our own classical correction, for a charge and its mirror image with the calculated dipole, takes out the repulsion of the hole's periodic images. Charges are Bader's, from critic2, and count the hole's own. They're only a rough guide to a shift, since a hole makes its atom's basin swell, and the border between two atoms of one element moves easily. So a species' gain of Bader electrons overstates what the hole draws from the slab, most of all where its atom is bonded to the surface. A bond here is a distance within about 0.4 Å of the sum of two covalent radii.", "scale": "The calculation gives only differences, so each functional is made to match one measured line of each element, which no shift depends on: Hf 4f7/2 at 14.2 eV from the Fermi level in hafnium (as given by the X-Ray Data Booklet); Cl 2p3/2 at 207.39 eV in HCl gas (as given by Beach, 1985); Rh 3d5/2 at 307.2 eV from the Fermi level in rhodium (as given by the X-Ray Data Booklet).", "known_errors": "Our lab check was on faces of metals, clean and with atoms or small molecules. r²SCAN missed 19 measured shifts of the substrate's own top atoms by 0.07 eV on average, or 20% of their mean size (RPBE by 0.06 eV and PBEsol by 0.06 eV), and by 0.1 at most, and had the right sign in 15 of the 15 of 0.2 eV or more. It missed 34 binding energies by 0.20 eV on average, or 0.05% (RPBE by 0.26 eV and PBEsol by 0.27 eV), and by 0.7 at most. In a change of those from one species or surface to another it missed by 0.29 eV, or 23% of the changes' mean size. That met our own marks. It had no case like this one, with such a species on this sort of substrate, so these values' errors may be larger. A transition metal's own line in a compound is less sure: r²SCAN missed 6 measured shifts of Ti, Cr, Fe and Co between gases by 0.45 eV on average, or 18% (HSE06 by 0.30 eV). The scale of Hf is set in a metallic crystal, and carries over to other materials less well. On such scales r²SCAN's binding energies of gases were off from measurements by -0.1 to +0.1 eV for Sn, -1.2 to -0.3 eV for Ti, -1.1 to -0.3 eV for Cr, +0.3 to +0.4 eV for Fe and +0.2 to +0.9 eV for Co (at most 0.3%), and no other element was tested. A distance between such a line and another element's has that error too, and shifts between like compounds should be surer. On the molecules by which we chose the PAW files, r²SCAN's shifts differed on average from those of all-electron PySCF, whose whole core relaxes, by 0.04 eV for Hf (2%; 3 molecules; 0.25 eV in the final-state part alone) and 0.09 eV for Cl (3%; 7 molecules; 0.03 eV in the final-state part alone). No all-electron calculation has tested the frozen core of Rh. In tests on Al, Cu or Ru, a line moved by 0.02 eV on average and 0.07 at most with the holes twice as far apart, at the same coverage (6 holes, in PBEsol); by 0.01 eV on average and 0.02 at most with a finer k-mesh (6 holes, in PBEsol); by 0.04 eV on average and 0.14 at most with a cutoff of 600 eV and exact projectors (6 holes, in r²SCAN). At the top of a tall species the holes' distance moved one by 0.11 eV. No thicker slab of a metal was tested. No shift of a surface species from a free molecule was checked against measurements, and such a one also has the error of the face's vacuum level. The lines are for this coverage, and include the field of the species in the other cells. In three PBEsol tests outside metals, a quarter of the coverage moved a line by 0.14 to 0.37 eV, or 14 to 27% of the species' change to the vacuum level. A line also depends on its structure: bonds 0.02 Å shorter moved one molecule's Hf 4f by 0.22 eV.", "substrate": {"about": "Its own lines are of a hole in a supercell of 64 atoms of the bulk crystal, at the slab's calculated lattice. The scales' crystals have lattices of their own, so even a pure metal's line can differ a little from the one that sets its scale.", "binding_energy_eV": {"Rh 3d5/2": {"r²SCAN": 307.22, "RPBE": 307.22, "PBEsol": 307.22}}, "clean_face's_work_function_eV": {"r²SCAN": 5.14, "RPBE": 4.97, "PBEsol": 5.29}, "work_function_with_the_species_in_r²SCAN_eV": 5.23}, "lines": [{"line": "Hf 4f7/2", "atom": "Hf1", "which_is": "Hf in Cl3Hf, bonded to 3 Cl, and to 3 Rh of the surface", "atoms_like_it_with_itself": 1, "bond_lengths_ang": {"Cl": [2.33, 2.4, 2.41], "surface Rh": [2.46, 2.85, 2.89]}, "height_over_the_clean_face's_outermost_heavy_atom_ang": 2.2, "binding_energy_eV": {"r²SCAN": 15.58, "RPBE": 15.44, "PBEsol": null}, "why_null": {"PBEsol": "Its electrons didn't reach self-consistency."}, "shifts": [{"from": "free HfCl4's Hf bonded to 4 Cl", "eV": {"r²SCAN": -3.55, "RPBE": -3.5}, "initial-state_part_in_r²SCAN_eV": -0.68, "final-state_part_in_r²SCAN_eV": -2.87}], "in_r²SCAN": {"bader_charge_without_and_with_the_hole_e": [2.05, 1.81], "species'_gain_of_bader_electrons_with_the_hole": 1.07, "correction_for_the_hole's_images_already_included_eV": 0.0}}, {"line": "Cl 2p3/2", "atom": "Cl2", "which_is": "Cl, bonded to 3 Rh of the surface", "atoms_like_it_with_itself": 1, "bond_lengths_ang": {"surface Rh": [2.43, 2.43, 2.44]}, "height_over_the_clean_face's_outermost_heavy_atom_ang": 1.9, "binding_energy_eV": {"r²SCAN": 198.54, "RPBE": 198.62, "PBEsol": null}, "why_null": {"PBEsol": "Its electrons didn't reach self-consistency."}, "shifts": [{"from": "free HfCl4's Cl bonded to Hf", "eV": {"r²SCAN": -2.45, "RPBE": -2.44}, "initial-state_part_in_r²SCAN_eV": 0.81, "final-state_part_in_r²SCAN_eV": -3.26}], "in_r²SCAN": {"bader_charge_without_and_with_the_hole_e": [-0.39, 0.0], "species'_gain_of_bader_electrons_with_the_hole": 0.66, "correction_for_the_hole's_images_already_included_eV": 0.0}}, {"line": "Cl 2p3/2", "atom": "Cl3", "which_is": "Cl in Cl3Hf, bonded to Hf, and to Rh of the surface", "atoms_like_it_with_itself": 2, "bond_lengths_ang": {"Hf": [2.41], "surface Rh": [2.52]}, "height_over_the_clean_face's_outermost_heavy_atom_ang": 2.6, "binding_energy_eV": {"r²SCAN": 198.76, "RPBE": 198.77, "PBEsol": null}, "why_null": {"PBEsol": "Its electrons didn't reach self-consistency."}, "shifts": [{"from": "free HfCl4's Cl bonded to Hf", "eV": {"r²SCAN": -2.23, "RPBE": -2.28}, "initial-state_part_in_r²SCAN_eV": 0.5, "final-state_part_in_r²SCAN_eV": -2.73}], "in_r²SCAN": {"bader_charge_without_and_with_the_hole_e": [-0.56, -0.02], "species'_gain_of_bader_electrons_with_the_hole": 0.61, "correction_for_the_hole's_images_already_included_eV": -0.02}}, {"line": "Cl 2p3/2", "atom": "Cl4", "which_is": "Cl in Cl3Hf, bonded to Hf", "atoms_like_it_with_itself": 1, "bond_lengths_ang": {"Hf": [2.33]}, "height_over_the_clean_face's_outermost_heavy_atom_ang": 3.9, "binding_energy_eV": {"r²SCAN": 198.52, "RPBE": 198.55, "PBEsol": null}, "why_null": {"PBEsol": "Its electrons didn't reach self-consistency."}, "shifts": [{"from": "free HfCl4's Cl bonded to Hf", "eV": {"r²SCAN": -2.47, "RPBE": -2.51}, "initial-state_part_in_r²SCAN_eV": -0.52, "final-state_part_in_r²SCAN_eV": -1.95}], "in_r²SCAN": {"bader_charge_without_and_with_the_hole_e": [-0.62, 0.04], "species'_gain_of_bader_electrons_with_the_hole": 0.67, "correction_for_the_hole's_images_already_included_eV": -0.12}}, {"line": "Rh 3d5/2", "atom": "Rh5", "which_is": "surface Rh bonded to 9 Rh, and to Cl and Hf of the species", "atoms_like_it_with_itself": 2, "bond_lengths_ang": {"Rh": "2.65 to 2.77", "species Cl": [2.52], "species Hf": [2.85]}, "height_over_the_clean_face's_outermost_heavy_atom_ang": 0.1, "binding_energy_eV": {"r²SCAN": 306.92, "RPBE": 306.91, "PBEsol": null}, "why_null": {"PBEsol": "Its electrons didn't reach self-consistency."}, "shifts": [{"from": "the substrate's own line", "eV": {"r²SCAN": -0.3, "RPBE": -0.31}, "initial-state_part_in_r²SCAN_eV": -0.38, "final-state_part_in_r²SCAN_eV": 0.08}], "in_r²SCAN": {"bader_charge_without_and_with_the_hole_e": [-0.06, -0.15], "correction_for_the_hole's_images_already_included_eV": 0.0}}, {"line": "Rh 3d5/2", "atom": "Rh6", "which_is": "surface Rh bonded to 9 Rh, and to Cl of the species", "atoms_like_it_with_itself": 3, "bond_lengths_ang": {"Rh": "2.63 to 2.74", "species Cl": [2.43]}, "height_over_the_clean_face's_outermost_heavy_atom_ang": 0.0, "binding_energy_eV": {"r²SCAN": 306.89, "RPBE": 306.89, "PBEsol": null}, "why_null": {"PBEsol": "Its electrons didn't reach self-consistency."}, "shifts": [{"from": "the substrate's own line", "eV": {"r²SCAN": -0.33, "RPBE": -0.33}, "initial-state_part_in_r²SCAN_eV": -0.38, "final-state_part_in_r²SCAN_eV": 0.05}], "in_r²SCAN": {"bader_charge_without_and_with_the_hole_e": [0.07, -0.06], "range_of_the_like_atoms'_initial-state_shifts_from_this_one_eV": [-0.03, 0.02], "correction_for_the_hole's_images_already_included_eV": 0.0}}, {"line": "Rh 3d5/2", "atom": "Rh7", "which_is": "surface Rh bonded to 9 Rh, and to Hf of the species", "atoms_like_it_with_itself": 1, "bond_lengths_ang": {"Rh": "2.61 to 2.76", "species Hf": [2.46]}, "height_over_the_clean_face's_outermost_heavy_atom_ang": 0.0, "binding_energy_eV": {"r²SCAN": 307.07, "RPBE": 307.04, "PBEsol": null}, "why_null": {"PBEsol": "Its electrons didn't reach self-consistency."}, "shifts": [{"from": "the substrate's own line", "eV": {"r²SCAN": -0.15, "RPBE": -0.18}, "initial-state_part_in_r²SCAN_eV": -0.45, "final-state_part_in_r²SCAN_eV": 0.3}], "in_r²SCAN": {"bader_charge_without_and_with_the_hole_e": [-0.39, -0.45], "correction_for_the_hole's_images_already_included_eV": 0.0}}], "agreement_of_the_functionals": {"shifts_whose_sign_they_agree_on": 7, "shifts_whose_sign_they_disagree_on": 0, "their_mean_span": "0.03 eV, or 2% of the shifts' mean size"}, "clean_face's_top_atoms'_binding_energies_in_r²SCAN_eV": ["Rh bonded to 9 Rh, 0.0 Å deep: 306.79", "Rh bonded to 12 Rh, 2.2 Å deep: 307.41"], "structure": {"about": "In Å, with z along the outward normal. The atoms with lines are numbered, and the rest of the species and the slab's nearest atoms follow.", "cell_ang": [[10.714, 0.0, 0.0], [-5.357, 9.279, 0.0], [0.0, 0.0, 21.0]], "atoms": ["Hf1 0.00 0.00 0.00", "Cl2 5.87 -1.33 -0.37", "Cl3 0.38 2.36 0.32", "Cl4 -1.50 -0.78 1.61", "Rh5 0.50 1.82 -2.13", "Rh6 5.86 -2.91 -2.22", "Rh7 -0.87 -0.58 -2.23", "Cl 2.16 -1.00 0.34", "Rh 7.23 -0.53 -2.21", "Rh 4.51 -0.52 -2.23", "Rh 1.87 -0.58 -2.13", "Rh 5.86 -4.40 -4.38", "Rh -2.15 -2.89 -2.24", "Rh 7.22 -5.18 -2.26", "Rh -0.86 4.10 -2.26", "Rh -2.19 0.22 -4.39", "Rh 0.51 0.23 -4.36", "Rh -0.83 -2.10 -4.42", "Rh 0.49 -2.89 -2.25", "Rh 7.20 -2.09 -4.41", "Rh -2.19 1.78 -2.25", "Rh 4.52 -2.09 -4.41", "Rh 3.19 1.79 -2.25", "Rh 3.16 -2.91 -2.26", "Rh -0.83 2.53 -4.40", "Rh 1.84 2.53 -4.40"]}, "run_times": ["the ground state of a slab in VASP, in PBEsol and then RPBE and then r²SCAN (69 atoms): 2,741 s on 16 vCPUs (AMD EPYC).", "a core hole of a slab in VASP, in PBEsol and then RPBE and then r²SCAN, 7 runs (69 atoms): 2,220 to 3,455 s each on 16 vCPUs (AMD EPYC, Intel Xeon).", "a ground state or a core hole in VASP, with no result as it stopped with an error: 5,296 s on 16 vCPUs (Intel Xeon)."]}